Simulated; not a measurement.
{"formula": "SrMgSn", "space_group": "P4/nmm", "property": "relaxed structure and formation energy", "method": {"name": "r²SCAN", "program": "dft", "known_error": "On alloys and other crystals with few anions or none in our tests, it missed measured formation enthalpies by 0.05 eV per atom and volumes by 1.5% on average. Its competing phases and elements may have used any of our builds. Put on one zero, their energies agreed within 0.13 meV per atom in nine of ten, but about one magnetic run in fifty ended in another state."}, "notes": ["A learned potential took the relaxation's first steps, and DFT finished it. No distortion of lower symmetry was looked for, except any that an order of spins or orbitals brings, so the crystal may be unstable against one.", "The values with spin–orbit coupling rest on a further run, with no atom moved. All the others leave it out.", "The hull is built from a list of measured and predicted phases of these elements, in the same method. Most of those were relaxed by a learned potential and then loosely by DFT, which in a few left the potential's cell as it was.", "The formation energy is relative to fcc Sr (ferromagnetic in r²SCAN, unlike the real metal; the moments lower that metal by about 8 meV per Sr atom), hcp Mg and grey Sn.", "r²SCAN puts grey tin, the reference for Sn, about 0.1 eV per atom too far below white tin, the metal (against the real difference in Mehl et al., arXiv:2010.07168). So a metal's formation energy can be about 0.1 eV too high for each Sn atom, as our fit to measured intermetallics also finds, with a wide scatter. That changes its energy above the hull only where elemental Sn is a competing phase."], "caution": "Some of these results are doubtful; see the notes after them.", "values": {"formation_energy_eV_per_atom": -0.666, "energy_above_hull_meV_per_atom": 0, "cohesive_energy_eV_per_atom": 2.92, "band_gap_eV": 0.0, "states_at_fermi_level_per_eV_per_atom": 0.04, "unenhanced_sommerfeld_coefficient_mJ_per_K2_per_mol_of_atoms": 0.09, "density_g_per_cm3": 4.22, "volume_Å3_per_atom": 30.26, "magnetic_order": "none", "formation_energy_with_spin_orbit_eV_per_atom": -0.667, "band_gap_with_spin_orbit_eV": 0.0, "states_at_fermi_level_with_spin_orbit_per_eV_per_atom": 0.04, "dimensions_of_bonding": 3, "is_polar": false, "nearest_neighbours_Å": {"Mg–Sn": 2.99, "Sr–Sn": 3.48}, "neighbours": {"Sr": "5 Sn (1 at 3.48 and 4 at 3.50 Å), 4 Mg at 3.58 Å and 4 Sr at 4.27 Å", "Mg": "4 Sn at 2.99 Å, 4 Mg at 3.38 Å and 4 Sr at 3.58 Å", "Sn": "4 Mg at 2.99 Å and 5 Sr (1 at 3.48 and 4 at 3.50 Å)"}, "lowest_mixture_of_other_formulas": [{"formula": "Sr3Mg4Sn4", "space_group": "Immm", "share_of_atoms": 0.749, "formation_energy_eV_per_atom": -0.601, "structure_is_from": "Alexandria"}, {"formula": "Sr2Sn", "space_group": "Pnma", "share_of_atoms": 0.183, "formation_energy_eV_per_atom": -0.753, "structure_is_from": "the Materials Project"}, {"formula": "Sr2Mg17", "space_group": "P6_3/mmc", "share_of_atoms": 0.068, "formation_energy_eV_per_atom": -0.053, "structure_is_from": "the Materials Project"}], "energy_above_that_mixture_meV_per_atom": -74}, "measured": ["Measured on SrMgSn (Pnma): volume 29.35 Å³/atom (diffraction)."], "structure": {"origin_choice": 2, "cell": {"a": 4.785, "c": 7.931}, "sites": [["Sr", "2c", 0.25, 0.25, 0.3358], ["Mg", "2a", 0.75, 0.25, 0], ["Sn", "2c", 0.25, 0.25, 0.7747]], "relaxed_in": "r²SCAN", "before_relaxation": {"source": "a calculated one from the Alexandria database", "space_group": "P4/nmm", "origin_choice": 2, "cell": {"a": 4.796, "c": 7.971}, "sites": [["Sr", "2c", 0.25, 0.25, 0.3346], ["Mg", "2a", 0.75, 0.25, 0], ["Sn", "2c", 0.25, 0.25, 0.7723]]}}, "notes_on_the_results": {"notes": ["The states at the Fermi level are averaged over about 0.1 eV. Its bands overlap so little that this average may be what gives it most of them, so they and the Sommerfeld coefficient are only rough.", "Another structure of this formula, a measured one (COD 1523525) in space group Pnma, lies 2 meV per atom below the crystal, which counts as a tie, and its volume is about 2% smaller.", "The relaxed crystal is itself among the listed phases, one from Alexandria.", "No moments survive from a start with parallel spins.", "It has no gap, as the valence and conduction bands overlap, by at least 0.10 eV.", "With spin–orbit coupling it has no gap, as the valence and conduction bands overlap by at least 0.13 eV. Without it there is none, as they overlap by at least 0.10 eV. The two overlaps come from different k-points, so a change in them needn't all be the coupling's.", "Its bands, in r²SCAN, touch or overlap only slightly, and that functional can close a real gap."]}, "run_times": {"relaxation_and_ground_state": ["The learned potential PET-MAD, first guess at the structure, which DFT may not use (6 atoms): 12 s on 4 vCPUs (AMD EPYC).", "r²SCAN single point, 4 runs (6 atoms): from 7 s (192 k-points, light settings) to 12 s (512 k-points) on 4 vCPUs (AMD EPYC), summing to 38 s.", "r²SCAN relaxation (6 atoms, 216 k-points, 5 steps): 14 s on 4 vCPUs (AMD EPYC).", "r²SCAN single point with band energies, 3 runs (6 atoms, 256 k-points): from 9 s (bands at 12 k-points) to 15 s (bands at 144 k-points) on 4 vCPUs (AMD EPYC), summing to 34 s.", "r²SCAN single point with band energies (6 atoms, 256 k-points, bands at 378 k-points): 9 s on 16 vCPUs (AMD EPYC).", "r²SCAN single point with density of states (6 atoms, 108 k-points, 864-point k-mesh for the density of states): 10 s on 4 vCPUs (AMD EPYC).", "r²SCAN+SOC single point with density of states (6 atoms, 108 k-points, 864-point k-mesh for the density of states): 15 s on 16 vCPUs (AMD EPYC).", "r²SCAN+SOC single point with band energies (6 atoms, 108 k-points, bands at 13 k-points): 18 s on 4 vCPUs (AMD EPYC).", "Together these used 15 vCPU-minutes."]}}